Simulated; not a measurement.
{"subject": "A step of wet etching: the Si–O bond of Si(OSiH₃)₂(O⁻)–OSiH₃, attacked in water by OH⁻, with 3 further water molecules", "context": "The cluster is a free molecule that stands for one site of SiO₂ in an alkali, with no lattice to hold it. The etchant is met in TMAH, KOH and ammonia baths. Clusters and etchants are crossed systematically, so this needn't be a workable etch, and one step's rate isn't a film's etch rate.", "cluster_smiles": "[O-][Si:1](O[SiH3])(O[SiH3])[O:2][SiH3]", "etchant_smiles": "[OH-:3]", "numbered_atoms": "1 is the centre, 2 leaves it, and 3 or an atom like it attacks. Protons on N, O, S and halogens are free to move, so the names are of the starting forms.", "total_charge": -2, "method": {"search": "A learned potential (OrbMol-v2), with a correction for the solvent that we fitted to DFT, searched at random for the complexes, intermediates and saddles, with protons passing directly or by way of the other molecules. It kept only paths on which the named etchant breaks the named bond, though a water may bind the centre too, and which leave the cluster's other bonds whole. So an attack by another of the molecules, on another bond or on a capping group may be faster. Most of that search ran on a quicker network that we taught to copy the potential, which then refined the lowest. All structures are closed shells, so no path by way of radicals, or of the solid's own electrons and holes, was searched.", "structures_and_vibrations": "B3LYP-D4 in PySCF, in a C-PCM continuum of water with SMD's radii (but at least 2 Å for metals), then converged the lowest candidates, followed each saddle downhill to both its ends by relaxations in short steps, and gave the vibrations, by differences of its forces. Its basis is def2-SVP on H to F, and def2-TZVP on heavier atoms without the main groups' f functions, with diffuse functions on N, chalcogens and halogens. Every structure, vibration and energy here is from DFT or beyond. ", "energies": "Final energies are single points by PySCF, in the def2-TZVPD basis with density fitting, in SMD's continuum of water at 25 °C, with SMD18's radii for Br and I and at least 2 Å for each metal. Elements past Kr have def2's scalar-relativistic core potentials, and there is no other relativity, no spin–orbit coupling and no counterpoise correction. The second continuum is C-PCM, with 1.2 times the van der Waals radii (1.32 Å for H, and at least 2.4 Å for metals) and no surface tensions. The values in a vacuum are on the same structures. There most ions with two or more negative charges don't bind their last electrons, which only the basis holds in. CCSD(T) is a composite estimate of its basis limit in a vacuum, with ωB97M-V's solvation energy added: Hartree–Fock in quadruple zeta, MP2's correlation extrapolated from triple and quadruple zeta (both by PySCF), and Psi4's DLPNO-CCSD(T) less its local MP2 in triple zeta, with its normal cut-offs, but for a tight one on pairs and looser ones on triples. The bases are jun-cc-pV(n+d)Z for H, B to F and Al to Cl, cc-pwCVnZ for the d block, and aug-cc-pwCVnZ less its highest diffuse shell for the heavier p block, with core potentials from Cu on. The d block's outer cores and the heavier p block's d shells are correlated, and other cores are frozen. On 14 small reactions of ours, the local approximation was 0.014 eV (0.6% of their mean size) from canonical CCSD(T) on average, and at most 0.04 eV (3%), and bound every complex a little too weakly.", "charges_and_bond_orders": "Charges, Wiberg's bond orders (both in intrinsic atomic orbitals) and frontier levels are ωB97M-V's in SMD. Atoms are numbered by their lines in that point's own structure, and angles are in degrees.", "free_energies": "A free energy adds to each method's energy the zero-point and thermal terms of a rigid rotor and harmonic oscillator, with Grimme's free-rotor entropy for soft modes, at 1 mol/L. Each state is the lowest arrangement that was found for it, with no symmetry number or entropy of conformers, so values are for one bond. Changes of conformer and of hydrogen bonds, the moves of protons away from an intermediate's centre or within the reactants' and products' complexes, and a metal's uptake of water are all taken to be fast.", "barriers_and_rates": "The barrier is the largest rise in free energy along the path, from the separate reactants, their complex, or any intermediate that is reached before that rise's top. B3LYP-D4, with estimated thermal terms, judges which minima off the path are so reached. But where such a minimum seemed deep enough to raise the barrier, and its way in lay within about 30 kJ/mol of that top, ωB97M-V at 25 °C settles it for all methods. Every method's barrier is along the path that is lowest by ωB97M-V, which needn't be its own lowest. Rates are Eyring's, with no tunnelling or recrossing. The continuum is that of pure water at 25 °C at every temperature, which is a rough stand-in for a hot or concentrated bath, and its own entropy is counted in the energy. Bringing molecules together costs a gas's entropy here, so a barrier from the separate reactants probably grows too fast with temperature, by roughly 15 kJ/mol in 100 K, and these rates give no reliable activation energy."}, "known_errors": "These calculations missed their check against measurements, in every method. On 31 measured rates of molecules in water, ωB97M-V's barriers are 13 kJ/mol (17%) off on average, which is over a hundredfold in rate. It orders 49 of 53 clearly different pairs of molecules' rates rightly, but its differences are about as far off as the measured ones are large. Against 19 etch rates of Si, Ge and their compounds, each taken as one site's barrier, it's 27 kJ/mol (30%) off, and orders only 16 of 21 clear pairs rightly, so it doesn't predict selectivities. Its 22 activation energies are 30 kJ/mol (51%) too low on average. No molecule tested an oxidation, fluoride's attack on Si, or any bond of Si or Ge but Si–O, and nothing tested HfO₂, ZrO₂, a low-k film or any III–V compound but AlN. For Si–O bonds, ωB97M-V's barriers are 13 kJ/mol (19%) too high on average for four methylsiloxanes with H₃O⁺ and OH⁻, but 30 (30%) too low against six etch rates of silica. Water's own path also runs in such a bath, so a barrier above water's doesn't mean that this etchant slows the step. In our own tests, three new searches in place of the one, with an earlier and less thorough way of following them up, moved 102 barriers by 4 kJ/mol (6%) on average, 13 of them by over 10, and by at most 26. Converging and vibrating the structures again in a triple-zeta basis on every atom moved 21 smaller cases' barriers by 1.2 kJ/mol (1.4%) on average, and by at most 4. The forces leave out the grid's response. Adding it, on a finer grid, moved 34 structures' free energies by 0.3 kJ/mol on average (0.4% of a typical barrier), and by at most 3.", "separate_reactants": {"about": "The zero of every level is the cluster alone at 1 mol/L, and the etchant together with its waters at 1 mol/L, each in the continuum.", "cluster": {"centre": "Si2", "centre's_charge": 1.85, "centre's_neighbours": [{"atoms": "Si2–O7", "group": "O(Si), which leaves", "length_ang": 1.66, "bond_order": 0.65, "charge": -1.03, "hydrogen_bonds_accepted": 0}, {"atoms": "Si2–O1", "group": "O", "length_ang": 1.563, "bond_order": 1.13, "charge": -1.21, "hydrogen_bonds_accepted": 0, "angle_from_the_leaving_atom": 115}, {"atoms": "Si2–O3", "group": "O(Si)", "length_ang": 1.662, "bond_order": 0.65, "charge": -1.03, "hydrogen_bonds_accepted": 0, "angle_from_the_leaving_atom": 105}, {"atoms": "Si2–O5", "group": "O(Si)", "length_ang": 1.666, "bond_order": 0.63, "charge": -1.03, "hydrogen_bonds_accepted": 0, "angle_from_the_leaving_atom": 103}], "highest_filled_eV": -9.798, "lowest_empty_eV": 0.889}, "etchant_with_its_waters": {"molecules": "OH⁻ + 3 H₂O", "highest_filled_eV": -9.85}}, "mechanism": "associative: the centre takes a new group, and the bond breaks afterwards", "lowest_path_found": [{"point": "the reactants' complex", "molecules": "Si₄H₉O₄⁻ + OH⁻ + 3 H₂O", "free_energy_at_25_C_kJ_per_mol": {"ωB97M-V": 25.2, "PBE0-D3(BJ)": 25.5, "r²SCAN-D4": 20.2, "LC-ωPBE-D3(BJ)": 28.7, "ωB97M-V in C-PCM": 22.6}, "energy_without_thermal_terms_by_ωB97M-V_kJ_per_mol": -47.5, "centre": "Si2", "centre's_charge": 1.86, "centre's_neighbours": [{"atoms": "Si2–O7", "group": "O(Si), which leaves", "length_ang": 1.666, "bond_order": 0.64, "charge": -1.02, "hydrogen_bonds_accepted": 1}, {"atoms": "Si2–O1", "group": "O", "length_ang": 1.568, "bond_order": 1.05, "charge": -1.11, "hydrogen_bonds_accepted": 2, "angle_from_the_leaving_atom": 113}, {"atoms": "Si2–O3", "group": "O(Si)", "length_ang": 1.649, "bond_order": 0.67, "charge": -1.02, "hydrogen_bonds_accepted": 0, "angle_from_the_leaving_atom": 105}, {"atoms": "Si2–O5", "group": "O(Si)", "length_ang": 1.655, "bond_order": 0.67, "charge": -1.02, "hydrogen_bonds_accepted": 0, "angle_from_the_leaving_atom": 105}]}, {"point": "saddle 1", "what": "Between the two ends of its descents, Si2–O12 forms and H26 moves from O12 to O9.", "unstable_mode_per_cm": "193i", "that_mode_mostly_changes": ["O9–H26", "Si2–O12", "O12–H26"], "free_energy_at_25_C_kJ_per_mol": {"ωB97M-V": 77.3, "PBE0-D3(BJ)": 81.1, "r²SCAN-D4": 70.9, "LC-ωPBE-D3(BJ)": 81.6, "ωB97M-V in C-PCM": 76.4}, "energy_without_thermal_terms_by_ωB97M-V_kJ_per_mol": 4.0, "centre": "Si2", "centre's_charge": 1.81, "centre's_neighbours": [{"atoms": "Si2–O7", "group": "O(Si), which leaves", "length_ang": 1.672, "bond_order": 0.66, "charge": -1.02, "hydrogen_bonds_accepted": 0}, {"atoms": "Si2–O1", "group": "O", "length_ang": 1.595, "bond_order": 0.94, "charge": -1.09, "hydrogen_bonds_accepted": 2, "angle_from_the_leaving_atom": 122}, {"atoms": "Si2–O3", "group": "O(Si)", "length_ang": 1.674, "bond_order": 0.65, "charge": -1.02, "hydrogen_bonds_accepted": 0, "angle_from_the_leaving_atom": 115}, {"atoms": "Si2–O5", "group": "O(Si)", "length_ang": 1.754, "bond_order": 0.53, "charge": -1.02, "hydrogen_bonds_accepted": 0, "angle_from_the_leaving_atom": 94}, {"atoms": "Si2–O12", "group": "OH₂", "length_ang": 2.155, "bond_order": 0.27, "charge": -0.79, "hydrogen_bonds_accepted": 0, "angle_from_the_leaving_atom": 80}], "other_changing_bonds": [{"atoms": "O9–H26", "length_ang": 1.377, "bond_order": 0.31}, {"atoms": "O12–H26", "length_ang": 1.097, "bond_order": 0.55}]}, {"point": "intermediate 1", "what": "an adduct", "molecules": "Si₄H₁₀O₅²⁻ + 3 H₂O", "free_energy_at_25_C_kJ_per_mol": {"ωB97M-V": 33.4, "PBE0-D3(BJ)": 39.5, "r²SCAN-D4": 29.5, "LC-ωPBE-D3(BJ)": 38.8, "ωB97M-V in C-PCM": 25.9}, "energy_without_thermal_terms_by_ωB97M-V_kJ_per_mol": -47.6, "centre": "Si2", "centre's_charge": 1.8, "centre's_neighbours": [{"atoms": "Si2–O7", "group": "O(Si), which leaves", "length_ang": 1.853, "bond_order": 0.46, "charge": -1.01, "hydrogen_bonds_accepted": 1}, {"atoms": "Si2–O1", "group": "O", "length_ang": 1.622, "bond_order": 0.84, "charge": -1.06, "hydrogen_bonds_accepted": 2, "angle_from_the_leaving_atom": 94}, {"atoms": "Si2–O3", "group": "O(Si)", "length_ang": 1.808, "bond_order": 0.49, "charge": -1.04, "hydrogen_bonds_accepted": 0, "angle_from_the_leaving_atom": 171}, {"atoms": "Si2–O5", "group": "O(Si)", "length_ang": 1.703, "bond_order": 0.61, "charge": -1.01, "hydrogen_bonds_accepted": 0, "angle_from_the_leaving_atom": 87}, {"atoms": "Si2–O11", "group": "OH", "length_ang": 1.703, "bond_order": 0.67, "charge": -0.93, "hydrogen_bonds_accepted": 0, "angle_from_the_leaving_atom": 88}]}, {"point": "saddle 2", "what": "Between the two ends of its descents, Si2–O7 breaks.", "unstable_mode_per_cm": "174i", "that_mode_mostly_changes": ["Si2–O7"], "free_energy_at_25_C_kJ_per_mol": {"ωB97M-V": 45.1, "PBE0-D3(BJ)": 51.0, "r²SCAN-D4": 39.9, "LC-ωPBE-D3(BJ)": 52.4, "ωB97M-V in C-PCM": 36.4}, "energy_without_thermal_terms_by_ωB97M-V_kJ_per_mol": -32.4, "centre": "Si2", "centre's_charge": 1.82, "centre's_neighbours": [{"atoms": "Si2–O7", "group": "O(Si), which leaves", "length_ang": 2.239, "bond_order": 0.25, "charge": -1.04, "hydrogen_bonds_accepted": 1}, {"atoms": "Si2–O1", "group": "O", "length_ang": 1.599, "bond_order": 0.91, "charge": -1.07, "hydrogen_bonds_accepted": 2, "angle_from_the_leaving_atom": 89}, {"atoms": "Si2–O3", "group": "O(Si)", "length_ang": 1.733, "bond_order": 0.56, "charge": -1.03, "hydrogen_bonds_accepted": 0, "angle_from_the_leaving_atom": 169}, {"atoms": "Si2–O5", "group": "O(Si)", "length_ang": 1.673, "bond_order": 0.64, "charge": -1.01, "hydrogen_bonds_accepted": 0, "angle_from_the_leaving_atom": 82}, {"atoms": "Si2–O11", "group": "OH", "length_ang": 1.676, "bond_order": 0.7, "charge": -0.93, "hydrogen_bonds_accepted": 0, "angle_from_the_leaving_atom": 79}]}, {"point": "the products' complex", "molecules": "Si₃H₇O₄⁻ + SiH₃O⁻ + 3 H₂O", "free_energy_at_25_C_kJ_per_mol": {"ωB97M-V": -8.5, "PBE0-D3(BJ)": -10.5, "r²SCAN-D4": -19.3, "LC-ωPBE-D3(BJ)": -3.0, "ωB97M-V in C-PCM": -16.2}, "energy_without_thermal_terms_by_ωB97M-V_kJ_per_mol": -83.3, "centre": "Si2", "centre's_charge": 1.86, "centre's_neighbours": [{"atoms": "Si2–O7", "group": "O(Si), which leaves", "length_ang": 3.613, "bond_order": 0, "charge": -1.05, "hydrogen_bonds_accepted": 3}, {"atoms": "Si2–O1", "group": "O", "length_ang": 1.583, "bond_order": 0.98, "charge": -1.11, "hydrogen_bonds_accepted": 2}, {"atoms": "Si2–O3", "group": "O(Si)", "length_ang": 1.66, "bond_order": 0.66, "charge": -1.03, "hydrogen_bonds_accepted": 0}, {"atoms": "Si2–O5", "group": "O(Si)", "length_ang": 1.663, "bond_order": 0.64, "charge": -1.03, "hydrogen_bonds_accepted": 0}, {"atoms": "Si2–O9", "group": "OH", "length_ang": 1.642, "bond_order": 0.75, "charge": -0.97, "hydrogen_bonds_accepted": 0}], "imaginary_modes_counted_as_real_per_cm": ["32i"]}], "barrier": {"at_25_C_kJ_per_mol": {"ωB97M-V": 77.3, "PBE0-D3(BJ)": 81.1, "r²SCAN-D4": 70.9, "LC-ωPBE-D3(BJ)": 81.6, "ωB97M-V in C-PCM": 76.4}, "range_over_the_methods_kJ_per_mol": 10.7, "that_range_as_percent_of_ωB97M-V's_barrier": 14, "by_ωB97M-V_it_runs": "from the separate reactants to saddle 1", "its_parts_by_ωB97M-V_kJ_per_mol": {"energy_in_a_vacuum": 225.3, "the_continuum": -221.3, "zero_point_energy": 9.1, "thermal_enthalpy": -5.7, "minus_T_times_entropy": 69.8}, "the_same_rise_by_the_structures'_B3LYP-D4_kJ_per_mol": 85.6}, "rates": [{"celsius": 25, "barrier_by_ωB97M-V_kJ_per_mol": 77.3, "log10_of_the_rate_per_second_with_1_mol_per_L_of_etchant": {"ωB97M-V": -0.7, "PBE0-D3(BJ)": -1.4, "r²SCAN-D4": 0.4, "LC-ωPBE-D3(BJ)": -1.5, "ωB97M-V in C-PCM": -0.6}, "log10_of_the_dilute_rate_constant_from_the_separate_reactants_by_ωB97M-V_L_per_mol_s": -0.7}, {"celsius": 80, "barrier_by_ωB97M-V_kJ_per_mol": 89.3, "log10_of_the_rate_per_second_with_1_mol_per_L_of_etchant": {"ωB97M-V": -0.3, "PBE0-D3(BJ)": -0.9, "r²SCAN-D4": 0.6, "LC-ωPBE-D3(BJ)": -1.0, "ωB97M-V in C-PCM": -0.2}}], "net_reaction": {"about": "That bond's reaction with the neutral reagent, between separate molecules in the continuum with no explicit water, each at 1 mol/L but for water, which is pure. Against eight measured equilibria, ωB97M-V's net reactions are 28 kJ/mol (109%) too favourable for the four in which HF replaces a borate's OH, and 6 (47%) off on average for the rest.", "smiles": "O + [O-][Si](O[SiH3])(O[SiH3])O[SiH3] >> O[SiH3] + [O-][Si](O)(O[SiH3])O[SiH3]", "free_energy_at_25_C_kJ_per_mol": {"ωB97M-V": 8.6, "PBE0-D3(BJ)": 9.4, "r²SCAN-D4": 8.2, "LC-ωPBE-D3(BJ)": 11.1, "CCSD(T)": 9.6, "ωB97M-V in C-PCM": 9.8}, "energy_without_thermal_terms_by_ωB97M-V_kJ_per_mol": 23.3}, "other_saddles_or_held_points": {"about": "These are the structures' own B3LYP-D4 energies, with no thermal terms, above the reactants' complex. None is on the paths above.", "list": [{"between": ["intermediate 1", "an adduct"], "is_a_saddle": true, "energy_kJ_per_mol": 36.2, "changing_bonds_ang": ["O–H 1.16", "O–H 1.27"]}, {"between": ["intermediate 1", "a side reaction's product"], "is_a_saddle": true, "energy_kJ_per_mol": 50.3, "changing_bonds_ang": ["Si–O 2.03", "Si–O 2.11"]}, {"between": ["the reactants' complex", "an adduct"], "is_a_saddle": true, "energy_kJ_per_mol": 82.3, "changing_bonds_ang": ["O–H 1.05", "Si–O 2.34", "O–H 1.02", "O–H 1.45"]}]}, "starts_in_the_search": 7559, "doubts": ["With a charge of -2, the continuum's errors are likely to be much larger than usual."], "series": ["Si(OSiH₃)₂R–OSiH₃, in which what changes is the group R on the centre", "Si(OSiH₃)₂(O⁻)–OSiH₃ with each etchant"], "structures_ang": {"the separate cluster": ["O -0.951 -1.653 2.028", "Si -0.443 -0.496 1.109", "O -1.613 0.626 0.743", "Si -1.959 1.651 -0.491", "O 0.141 -0.970 -0.378", "Si 0.017 -2.242 -1.405", "O 0.812 0.387 1.742", "Si 2.235 1.017 1.222", "H -2.246 0.897 -1.738", "H -3.155 2.440 -0.113", "H -0.825 2.576 -0.747", "H 0.744 -1.900 -2.650", "H 0.616 -3.464 -0.810", "H -1.405 -2.522 -1.732", "H 2.035 1.867 0.020", "H 3.200 -0.060 0.885", "H 2.796 1.846 2.315"], "the reactants' complex": ["O -1.879 0.747 -0.303", "Si -0.659 -0.075 -0.846", "O 0.614 0.866 -1.309", "Si 2.247 1.013 -1.303", "O -1.016 -1.024 -2.153", "Si -0.338 -1.542 -3.558", "O -0.020 -1.129 0.274", "Si 0.190 -2.757 0.417", "O -1.101 3.131 0.835", "O 1.411 0.409 2.307", "O -0.503 1.973 3.164", "O -2.440 0.318 2.350", "H 2.884 -0.215 -0.766", "H 2.711 1.233 -2.694", "H 2.643 2.176 -0.473", "H -0.826 -2.912 -3.838", "H -0.728 -0.644 -4.674", "H 1.142 -1.557 -3.447", "H 0.860 -3.302 -0.790", "H 1.037 -2.997 1.608", "H -1.117 -3.438 0.589", "H -1.389 2.309 0.364", "H 0.698 1.026 2.682", "H 0.940 -0.135 1.652", "H -0.460 2.386 4.037", "H -0.867 2.795 1.749", "H -1.755 0.928 2.751", "H -2.280 0.417 1.377"], "saddle 1": ["O 0.044 1.401 0.070", "Si -0.286 -0.143 -0.153", "O -0.787 -0.675 -1.660", "Si 0.075 -1.414 -2.847", "O 1.329 -0.801 -0.338", "Si 2.777 -0.063 -0.242", "O -0.667 -1.159 1.119", "Si 0.244 -2.302 1.867", "O -3.021 0.801 2.391", "O 0.593 2.752 -2.098", "O -0.811 2.338 2.427", "O -2.381 0.314 0.052", "H -0.847 -1.563 -4.003", "H 0.537 -2.768 -2.452", "H 1.242 -0.613 -3.294", "H 3.830 -1.098 -0.427", "H 3.009 0.586 1.076", "H 2.970 0.965 -1.300", "H 0.614 -3.415 0.957", "H 1.476 -1.743 2.477", "H -0.595 -2.860 2.959", "H -3.848 1.302 2.388", "H 0.390 2.221 -1.260", "H 1.453 2.417 -2.389", "H -1.664 1.824 2.497", "H -2.682 0.544 1.082", "H -2.545 1.126 -0.448", "H -0.451 2.025 1.548"], "intermediate 1": ["O 0.366 -0.923 -0.625", "Si 0.350 0.289 0.454", "O 1.104 -0.689 1.775", "Si 1.570 -2.232 1.581", "O -1.021 0.516 1.439", "Si -1.381 -0.122 2.902", "O -0.414 1.503 -0.718", "Si -1.893 2.167 -0.651", "O 1.037 1.565 -3.014", "O 2.173 -0.948 -2.431", "O 1.655 1.372 0.609", "O -1.699 -1.293 -2.123", "H 2.140 -2.684 2.888", "H 0.475 -3.190 1.268", "H 2.652 -2.428 0.575", "H -0.492 0.354 3.992", "H -2.758 0.347 3.226", "H -1.414 -1.607 2.916", "H -2.072 3.001 -1.876", "H -3.001 1.169 -0.660", "H -2.111 3.073 0.511", "H 1.527 0.718 -2.925", "H 3.033 -0.886 -1.991", "H 1.479 -0.952 -1.669", "H 1.516 2.139 0.035", "H 0.474 1.580 -2.198", "H -2.403 -0.731 -1.771", "H -0.892 -1.108 -1.519"], "saddle 2": ["O 0.488 -0.947 -0.776", "Si 0.317 -0.091 0.564", "O 0.868 -1.210 1.767", "Si 1.318 -2.765 1.592", "O -1.224 0.075 1.194", "Si -1.962 -0.548 2.514", "O -0.354 1.636 -0.695", "Si -1.713 2.435 -0.386", "O 1.429 2.041 -2.596", "O 2.578 -0.539 -2.238", "O 1.422 1.085 1.014", "O -1.251 -0.676 -2.685", "H 1.622 -3.307 2.944", "H 0.252 -3.616 0.998", "H 2.543 -2.919 0.760", "H -1.296 -0.134 3.776", "H -3.351 -0.023 2.527", "H -2.026 -2.032 2.477", "H -1.827 3.639 -1.275", "H -2.967 1.656 -0.632", "H -1.821 2.971 1.008", "H 1.924 1.195 -2.555", "H 3.349 -0.521 -1.652", "H 1.782 -0.717 -1.625", "H 1.211 1.877 0.492", "H 0.724 1.926 -1.891", "H -0.582 -0.761 -1.924", "H -1.454 0.271 -2.697"], "the products' complex": ["O 1.553 -0.382 1.365", "Si 1.350 -0.381 -0.204", "O 2.769 -0.589 -1.039", "Si 3.340 -1.507 -2.273", "O 0.406 -1.662 -0.685", "Si -0.891 -2.134 -1.561", "O -1.276 1.995 0.511", "Si -2.141 3.253 0.007", "O 0.700 0.990 -0.831", "O -0.338 -1.687 2.626", "O 0.522 1.850 2.527", "O -2.434 -0.283 1.337", "H 2.470 -1.384 -3.471", "H 4.703 -1.032 -2.609", "H 3.406 -2.939 -1.883", "H -0.434 -2.895 -2.753", "H -1.687 -0.968 -2.018", "H -1.750 -3.019 -0.738", "H -1.956 4.472 0.859", "H -3.614 2.981 0.001", "H -1.797 3.676 -1.388", "H -0.080 1.399 -0.326", "H 0.421 -1.203 2.164", "H -0.297 -1.396 3.548", "H 0.970 1.044 2.157", "H -0.188 2.012 1.853", "H -2.009 0.564 1.030", "H -1.718 -0.774 1.795"]}, "run_times": ["search by a learned potential (OrbMol-v2) plus a model of solvation (28 atoms): 792 s on 32 vCPUs (Intel Xeon).", "convergence of saddles, with the descents to their ends, by B3LYP-D4 in C-PCM water, in PySCF, 5 runs (28 atoms): 436 to 2,323 s each on 16 vCPUs (AMD EPYC).", "relaxation of the lowest candidates by B3LYP-D4 in C-PCM water, in PySCF, 4 runs (28 atoms): 53 to 584 s each on 16 vCPUs (AMD EPYC, Intel Xeon).", "vibrations by B3LYP-D4 in C-PCM water, in PySCF, 6 runs (28 atoms): 476 to 756 s each on 32 vCPUs (AMD EPYC, Intel Xeon).", "def2-TZVPD single points in PySCF, in four functionals in SMD water, and in ωB97M-V also in C-PCM and a vacuum, 6 runs (28 atoms): 589 to 979 s each on 8 vCPUs (AMD EPYC).", "search by a learned potential (OrbMol-v2) plus a model of solvation, 3 runs (11 to 17 atoms): 128 to 298 s each on 16 vCPUs (AMD EPYC, Intel Xeon).", "relaxation of the lowest candidates by B3LYP-D4 in C-PCM water, in PySCF (17 atoms): 194 s on 8 vCPUs (AMD EPYC).", "vibrations by B3LYP-D4 in C-PCM water, in PySCF, 2 runs (14 to 17 atoms): 123 to 347 s each on 16 vCPUs (AMD EPYC, Intel Xeon).", "relaxation of the lowest candidates by B3LYP-D4 in C-PCM water, in PySCF, 4 runs (3 to 14 atoms): 17 to 180 s each on 4 vCPUs (AMD EPYC).", "vibrations by B3LYP-D4 in C-PCM water, in PySCF, 3 runs (3 to 11 atoms): 7 to 101 s each on 4 vCPUs (AMD EPYC).", "search by a learned potential (OrbMol-v2) plus a model of solvation, 2 runs (3 to 6 atoms): 10 to 18 s each on 4 vCPUs (AMD EPYC).", "def2-TZVPD single points in PySCF, in four functionals in SMD water, and in ωB97M-V also in C-PCM and a vacuum, 5 runs (3 to 17 atoms): 18 to 318 s each on 4 vCPUs (AMD EPYC)."]}